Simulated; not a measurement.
{"formula": "Ti2PdIn", "space_group": "P4/mmm", "property": "Bader charges", "method": {"name": "r²SCAN, with Bader's analysis of the density", "program": "our DFT code", "known_error": "In our tests on over 100 crystals, our DFT code's and VASP's mean charges of an element differed by 0.01 e in the median, and by about 0.3 e at most, in perchlorates, where our DFT code's match a calculation with all the electrons."}, "notes": ["A Bader charge is not an oxidation state: in a salt it's usually smaller, and in an alloy it also counts how the atoms share the space.", "Our own script averages the atoms' charges, and gives any maximum of the density on a bond between two like atoms of a non-metal or metalloid to those atoms.", "Electrons between the atoms, as in an electride, count as an atom's unless the density has a maximum there.", "The remaining notes are on the crystal's structure and ground state.", "r²SCAN can give a metal moments that are too large, or that the real one lacks, and can choose the wrong order."], "structure": {"cell": {"a": 2.911, "c": 8.191}, "sites": [["Ti", "2g", 0, 0, 0.2263], ["Pd", "1c", 0.5, 0.5, 0], ["In", "1d", 0.5, 0.5, 0.5]], "relaxed_in": "r²SCAN", "starting_structure": "a calculated one from the Alexandria database"}, "values": {"mean_charges_e": {"Ti": 1.12, "Pd": -1.38, "In": -0.85}, "mean_basin_volumes_Å3": {"Ti": 12.2, "Pd": 21.1, "In": 23.9}}, "ground_state": {"method": "r²SCAN", "program": "our DFT code", "energy_above_hull_meV_per_atom": 25, "magnetic_order": "antiferromagnetic"}, "run_times": {"this_property": ["Our DFT code, r²SCAN single point with Bader charges (4 atoms, 3,072 k-points, spin-polarised): 3.1 min on 4 vCPUs (Intel Xeon)."]}}